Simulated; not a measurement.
{"formula": "NaRhBr4", "space_group": "C2/m", "property": "relaxed structure and formation energy", "method": {"name": "r²SCAN+rVV10", "program": "dft", "known_error": "On layered crystals in our tests, it missed measured formation enthalpies by 0.08 eV per atom and volumes by 1.9% on average. Its competing phases and elements may have used any of our builds. Put on one zero, their energies agreed within 0.13 meV per atom in nine of ten, but about one magnetic run in fifty ended in another state."}, "notes": ["A learned potential took the relaxation's first steps, and DFT finished it. No distortion of lower symmetry was looked for, except any that an order of spins or orbitals brings, so the crystal may be unstable against one.", "The hull is built from a list of measured and predicted phases of these elements, in the same method. Most of those were relaxed by a learned potential and then loosely by DFT, which in a few left the potential's cell as it was.", "In our tests the cohesive energies of 22 transition metals missed by 0.4 eV per atom on average, and a compound carries its elements' errors in proportion.", "A label such as Br1 counts that element's sites, in the structure's order.", "The formation energy is relative to bcc Na, fcc Rh and solid Br₂.", "Our list of phases has no other structure of this formula, so none was compared."], "caution": "Some of these results are doubtful; see the notes after them.", "structure": {"cell": {"a": 11.818, "b": 3.761, "c": 7.149, "beta": 102.87}, "sites": [["Na", "2a", 0, 0, 0], ["Rh", "2d", 0, 0.5, 0.5], ["Br", "4i", 0.1183, 0, 0.4107], ["Br", "4i", 0.3701, 0, 0.1709]], "relaxed_in": "r²SCAN+rVV10", "before_relaxation": {"source": "a calculated one from the Alexandria database", "space_group": "C2/m", "cell": {"a": 12.416, "b": 3.829, "c": 7.354, "beta": 101.2}, "sites": [["Na", "2a", 0, 0, 0], ["Rh", "2d", 0, 0.5, 0.5], ["Br", "4i", 0.1131, 0, 0.411], ["Br", "4i", 0.3792, 0, 0.1807]]}}, "values": {"formation_energy_eV_per_atom": -0.916, "energy_above_hull_meV_per_atom": 59, "cohesive_energy_eV_per_atom": 3.06, "band_gap_eV": 0.96, "gap_is_direct": false, "least_direct_gap_eV": 1.47, "density_g_per_cm3": 4.78, "volume_Å3_per_atom": 25.82, "magnetic_order": "none", "dimensions_of_bonding": 2, "is_polar": false, "nearest_neighbours_Å": {"Rh–Br": 2.51, "Na–Br": 2.87}, "neighbours": {"Na": "6 Br (4 at 2.87 and 2 at 2.96 Å) [NaBr₆ octahedron, angles 76 to 104°]", "Rh": "6 Br at 2.51 Å [RhBr₆ octahedron, angles 83 to 97°]", "Br1": "2 Rh at 2.51 Å (97° apart) and 1 Na at 2.96 Å", "Br2": "1 Rh at 2.51 Å and 2 Na at 2.87 Å"}, "shortest_distances_of_other_pairs_Å": {"Na–Na": 3.76, "Rh–Rh": 3.76}, "lowest_mixture_of_other_formulas": [{"formula": "RhBr3", "space_group": "C2/m", "share_of_atoms": 0.667, "formation_energy_eV_per_atom": -0.563, "structure_is_from": "the Materials Project"}, {"formula": "NaBr", "space_group": "Fm-3m", "share_of_atoms": 0.333, "formation_energy_eV_per_atom": -1.8, "structure_is_from": "the Materials Project"}], "energy_above_that_mixture_meV_per_atom": 59}, "notes_on_the_results": {"notes": ["Through its 6 Br, Na shares edges with 2 Na and 4 Rh. Through its 6 Br, Rh shares edges with 4 Na and 2 Rh.", "The strongest bonds, judged by their lengths, form layers, and the shortest contact between those is Br–Br at 3.62 Å.", "No moments survive from a start with parallel spins.", "The band gap is indirect, from the zone-boundary point k = (1, 0, 0) to a point near k = (1, 0.28, 0). The least direct gap lies at the zone-boundary point k = (0, 0, 0.5). Here k is in the reciprocal axes of the conventional cell.", "In our tests on compounds of Rh, Ir, Pd, Pt or Au with oxygen or a halogen, so narrow a gap in r²SCAN+rVV10 was typically 45 to 65% narrower than HSE06's, which may itself be too wide."]}, "run_times": {"relaxation_and_ground_state": ["The learned potential PET-MAD, first guess at the structure, which DFT may not use (6 atoms): 13 s on 4 vCPUs (AMD EPYC).", "r²SCAN+rVV10 single point (6 atoms, 60 k-points, spin-polarised): 16 s on 4 vCPUs (Intel Xeon).", "r²SCAN+rVV10 relaxation (6 atoms, 60 k-points, 7 steps): 24 s on 4 vCPUs (Intel Xeon).", "r²SCAN+rVV10 relaxation (6 atoms, 288 k-points, 2 steps): 9 s on 16 vCPUs (Intel Xeon).", "r²SCAN+rVV10 single point with band energies (6 atoms, 144 k-points, bands at 235 k-points): 9 s on 16 vCPUs (Intel Xeon).", "r²SCAN+rVV10 single point with band energies (6 atoms, 144 k-points, bands at 54 k-points): 17 s on 4 vCPUs (Intel Xeon).", "Together these used 9.5 vCPU-minutes."]}}